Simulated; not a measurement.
{"formula": "Li2CeCu2S4", "space_group": "C2/m", "property": "effective masses", "method": {"name": "r²SCAN without spin–orbit coupling or phonons, as the bare bands' conductivity masses, averaged over each edge's carriers at 300 K", "program": "The DFT code and BoltzTraP2 26.3.1"}, "notes": ["A carrier's mass is the harmonic mean over directions.", "The distance to the next band is the least at one k-point, among the states within 0.1 eV of the edge.", "Values are capped at 50 mₑ. A heavier mass is only rough, and the interpolation's noise can make it far too light.", "Coordinates of k are in the reciprocal axes of the conventional cell.", "The remaining notes are on the crystal's structure and ground state.", "r²SCAN leaves the 4f electron of trivalent Ce at the Fermi level, which can make an insulator a metal. A partly filled 4f shell has several states in r²SCAN, and a calculation can end in one that is up to 0.1 eV per atom above the lowest.", "r²SCAN puts Cu's and Ag's filled d levels too high, so such a compound's gap is typically 0.6 to 1.1 eV too narrow, and can close."], "caution": "Some of these results are doubtful; see the notes after them.", "values": {"electron_mass_mₑ": 24, "electron_masses_by_direction_mₑ": {"along b": 8.6, "at 10° from c": "over 50", "at 10° from the normal to the bc plane": "over 50"}, "electron_density_of_states_mass_mₑ": 30, "effective_density_of_conduction_states_at_300_K_per_cm3": 4e+21, "conduction_bottom_at": "near k = (0, 0.4, 0)", "distance_to_the_next_conduction_band_eV": 0.01, "hole_mass_mₑ": 1.5, "hole_masses_by_direction_mₑ": {"along b": 0.53, "at 12° from the normal to the ab plane": 14, "at 12° from a": 40}, "hole_density_of_states_mass_mₑ": 5.3, "effective_density_of_valence_states_at_300_K_per_cm3": 3.1e+20, "valence_top_at": "Γ", "distance_to_the_next_valence_band_eV": 0.22}, "structure": {"cell": {"a": 13.853, "b": 3.792, "c": 7.558, "beta": 120.94}, "sites": [["Li", "4i", 0.1413, 0, 0.7191], ["Ce", "2a", 0, 0, 0], ["Cu", "4i", 0.325, 0, 0.6189], ["S", "4i", 0.228, 0, 0.257], ["S", "4i", 0.4848, 0, 0.2467]], "relaxed_in": "r²SCAN", "starting_structure": "a calculated one from the Alexandria database"}, "ground_state": {"method": "r²SCAN", "program": "dft", "energy_above_hull_meV_per_atom": 41, "magnetic_order": "none"}, "notes_on_the_results": {"notes": ["Electrons, whose edge lies at a point near k = (0, 0.4, 0): 8.63 mₑ along b, 130 at 10° from c and 560 at 10° from the normal to the bc plane, with a harmonic mean of 23.9. Their density-of-states mass, with all bands and valleys, is 29.6 mₑ. At the edge's own wavevector, the next band lies 0.10 eV higher. Among the states within 0.1 eV of the edge, that vertical distance falls to about 0.01 eV.", "HSE06 puts the conduction bottom near k = (0.33, 0.33, 0), so the electrons' masses may differ from these.", "The gap of these bands, 0.44 eV, is well under HSE06's with spin–orbit coupling, 1.31, so their edges may be other states than the real ones, or have other shapes.", "The conduction band may be cerium's 4f, which r²SCAN misplaces.", "The remaining notes are on the crystal's structure and ground state.", "Its Ce comes out tetravalent, with no moment, which is doubtful in a compound without N, O, F or Cl: in our tests Ce was trivalent in all 30 such compounds that had a gap and a measured structure, though most of their formulas ask for that. So the real crystal, if it exists, may have moments on Ce, and then a narrower gap or none, whatever the method's usual error."], "on_the_method": {"known_error": "We have no test on bands as narrow as its electrons', whose masses depend strongly on the functional, and whose real carriers often hop as small polarons."}}, "run_times": {"this_property": ["r²SCAN single point with band energies, 2 runs (9 atoms, 135 k-points): 11 s (bands at 1 k-point) and 24 s (bands at 95 k-points) on 4 vCPUs (Intel Xeon).", "r²SCAN single point with band energies, 4 runs (9 atoms, 135 k-points): from 6 s (bands at 296 k-points) to 38 s (bands at 252 k-points) on 16 vCPUs, summing to 74 s.", "BoltzTraP2, band interpolation and Boltzmann transport (9 atoms, 10 bands, 603 irreducible k-points): 9 s on 4 vCPUs (AMD EPYC).", "Together these used 23 vCPU-minutes."]}}